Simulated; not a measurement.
{"formula": "BaBeNpN3", "space_group": "P-1", "property": "effective masses", "method": {"name": "r²SCAN without spin–orbit coupling or phonons, as the bare bands' conductivity masses, averaged over each edge's carriers at 300 K", "program": "The DFT code and BoltzTraP2 26.3.1"}, "notes": ["A carrier's mass is the harmonic mean over directions.", "The distance to the next band is the least at one k-point, among the states within 0.1 eV of the edge.", "A density-of-states mass is that of one band with both spins which would hold as many carriers.", "The moments are held in their order, which a real crystal may have lost at 300 K. Another order, even of nearly the same energy, can halve or double a heavy mass.", "In reality an actinide's 5f bands are much changed by spin–orbit coupling and by correlation, which are left out, so the figures for any edge that is made of them are only a rough guide.", "Coordinates of k are in the reciprocal axes of the conventional cell.", "The remaining notes are on the crystal's structure and ground state.", "A partly filled 5f shell has several states in r²SCAN, and a calculation can end in one that is up to 0.1 eV per atom above the lowest, with another gap and another ranking of the magnetic orders. An order of the 5f electrons can distort a crystal far more here than it really does: in our tests it strained a cubic one by 3.5%.", "The ground state's moments on neptunium are the spins alone, without the orbital moments that spin–orbit coupling brings. The real moments on neptunium, and their order, may be quite different, or they may vanish.", "r²SCAN puts the filled 5f levels of neptunium too high and the empty ones too low, so the real gap may be much wider than r²SCAN's.", "With spin–orbit coupling a gap in r²SCAN is usually too narrow, so it needn't be nearer the real one than the gap without.", "r²SCAN can choose the wrong magnetic order, or give one to a crystal that really has none."], "caution": "Some of these results are doubtful; see the notes after them.", "values": {"electron_mass_mₑ": 1.0, "electron_masses_by_direction_mₑ": {"at 5° from [1−11]": 0.66, "at 18° from a": 1.1, "at 5° from [011]": 2.4}, "electron_density_of_states_mass_mₑ": 0.76, "effective_density_of_conduction_states_at_300_K_per_cm3": 1.7e+19, "conduction_bottom_at": "Γ", "distance_to_the_next_conduction_band_of_its_spin_eV": 0.34, "distance_to_the_conduction_bottom_of_the_other_spin_eV": 0.46, "hole_mass_mₑ": 8.5, "hole_masses_by_direction_mₑ": {"at 3° from the normal to the bc plane": 4.4, "at 3° from c": 9.5, "at 5° from the normal to the ac plane": 45}, "hole_density_of_states_mass_mₑ": 6.9, "effective_density_of_valence_states_at_300_K_per_cm3": 4.5e+20, "valence_top_at": "near k = (0.3, 0, 0.01)", "distance_to_the_next_valence_band_of_its_spin_eV": 0.0, "distance_to_the_valence_top_of_the_other_spin_eV": 1.01}, "structure": {"cell": {"a": 3.599, "b": 7.328, "c": 7.66, "alpha": 70.93, "beta": 88.38, "gamma": 88.32}, "sites": [["Ba", "2i", 0.2138, 0.2445, 0.2953], ["Be", "2i", 0.3049, 0.6121, 0.4445], ["Np", "2i", 0.2539, 0.1629, 0.8201], ["N", "2i", 0.2395, 0.8452, 0.3713], ["N", "2i", 0.2565, 0.8699, 0.9544], ["N", "2i", 0.3017, 0.4596, 0.6601]], "relaxed_in": "r²SCAN", "starting_structure": "a calculated one from the Alexandria database"}, "ground_state": {"method": "r²SCAN", "program": "dft", "energy_above_hull_meV_per_atom": 28, "magnetic_order": "ferromagnetic", "kind_of_order_is_decided_in_this_method": false}, "notes_on_the_results": {"notes": ["HSE06 puts the valence top at zone-boundary point k = (0.5, 0.5, 0), so the holes' masses may differ from these.", "The gap of these bands, 0.65 eV, is well under HSE06's, 1.95, so their edges may be other states than the real ones, or have other shapes.", "The remaining notes are on the crystal's structure and ground state.", "The crystal's relaxation began in space group P2_1/m with 12 atoms in the primitive cell, and didn't keep that symmetry.", "The magnetic order is undecided, since an order that lay near or below parallel spins in rougher runs has no final run on this structure."], "on_the_method": {"known_error": "We have no test on magnets or on bands as narrow as its holes', whose masses depend strongly on the functional, and whose real carriers often hop as small polarons."}}, "run_times": {"this_property": ["r²SCAN single point with band energies, 6 runs (12 atoms, 210 k-points, spin-polarised): from 4.2 min (bands at 1 k-point) to 6.9 min (bands at 290 k-points) on 16 vCPUs (Intel Xeon), summing to 33 min.", "BoltzTraP2, band interpolation and Boltzmann transport (12 atoms, 9 bands, 659 irreducible k-points): 11 s on 4 vCPUs (AMD EPYC).", "Together these used 8.8 vCPU-hours."]}}